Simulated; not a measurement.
{"formula": "C14H24Ag2F4O4S4", "space_group": "P-1", "property": "orbital make-up of the electronic states", "method": {"name": "r²SCAN+rVV10, with Löwdin's projections of the states", "program": "our DFT code", "known_error": "In our tests on 61 crystals, our DFT code and VASP agreed within 0.05 eV on a centre and 1 point on a share nine times in ten, but another choice of orbitals often changes a share by 10 to 60% of itself, and typically moves a centre by 0.1 eV, or by 0.3 for an early metal's d and 0.7 for a metal's p."}, "notes": ["Our DFT code projects the states on free atoms' orbitals, made orthogonal by Löwdin's method, and our own script averages over energy, so counts and shares are approximate.", "A shell's centre is the mean energy of the middle 80% of its filled states, over all its element's atoms, and its marks are the means around their 10% and 90% points. Its count includes its share of the bonds, so a formally empty shell has one too.", "Energies are from the valence-band top, and states are counted down to −12 eV. A shell may have gaps between its marks, so its centre is a mean and needn't be a level. Weight in a distant band can pull a mark far out, and the centre too.", "The shares of the highest filled and the lowest empty state are means over any states that are degenerate with them. Those within 0.3 eV can differ, since a flatter band nearby can outweigh that state.", "The rest of the states lies in shells that aren't named, such as most elements' outer s, or in no orbital, as between the atoms. Most metals' empty p shells aren't projected on, so their neighbours' counts and shares take in part of that weight.", "The remaining notes are on the crystal's structure and ground state.", "r²SCAN+rVV10 puts Cu's and Ag's filled d levels too high, so such a compound's gap is typically 0.6 to 1.1 eV too narrow, and can close."], "caution": "Some of these results are doubtful; see the notes after them.", "values": {"filled_shells": {"Ag 4d": {"electrons_per_atom": 9.9, "centre_eV": -2.54, "lower_mark_eV": -4.0, "upper_mark_eV": -1.0}, "H 1s": {"electrons_per_atom": 0.7, "centre_eV": -5.76, "lower_mark_eV": -10.5, "upper_mark_eV": -3.1}, "C 2p": {"electrons_per_atom": 2.8, "centre_eV": -5.7, "lower_mark_eV": -9.5, "upper_mark_eV": -3.2}, "O 2p": {"electrons_per_atom": 4.7, "centre_eV": -3.58, "lower_mark_eV": -7.1, "upper_mark_eV": -1.1}, "S 3p": {"electrons_per_atom": 3.9, "centre_eV": -3.27, "lower_mark_eV": -6.7, "upper_mark_eV": -0.4}, "F 2p": {"electrons_per_atom": 5.1, "centre_eV": -6.48, "lower_mark_eV": -9.8, "upper_mark_eV": -4.5}}, "shares_within_0.3_eV_of_the_valence_band_top_percent": {"S 3p": 57, "Ag 4d": 24, "O 2p": 6, "C 2p": 5, "H 1s": 4, "the rest": 3}, "shares_within_0.3_eV_of_the_conduction_band_bottom_percent": {"C 2p": 46, "O 2p": 31, "F 2p": 4, "S 3p": 3, "H 1s": 2, "the rest": 15}, "shares_of_the_highest_filled_state_percent": {"S 3p": 60, "Ag 4d": 24, "O 2p": 6, "C 2p": 5, "H 1s": 3, "the rest": 2}, "shares_of_the_lowest_empty_state_percent": {"C 2p": 43, "O 2p": 29, "F 2p": 4, "S 3p": 2, "H 1s": 1, "Ag 4d": 1, "the rest": 20}}, "structure": {"cell": {"a": 7.442, "b": 8.129, "c": 9.93, "alpha": 112.13, "beta": 107.23, "gamma": 94.25}, "sites": [["Ag", "2i", 0.0719, 0.1918, 0.0263], ["H", "2i", 0.0418, 0.5222, 0.3462], ["H", "2i", 0.0369, 0.3195, 0.3782], ["H", "2i", 0.1404, 0.6375, 0.1857], ["H", "2i", 0.2103, 0.5216, 0.5174], ["H", "2i", 0.2736, 0.5335, 0.0685], ["H", "2i", 0.3187, 0.7692, 0.8075], ["H", "2i", 0.2863, 0.5892, 0.8662], ["H", "2i", 0.3717, 0.9284, 0.3123], ["H", "2i", 0.4308, 0.6792, 0.424], ["H", "2i", 0.4554, 0.4374, 0.7046], ["H", "2i", 0.5146, 0.7454, 0.9488], ["H", "2i", 0.464, 0.1729, 0.7728], ["C", "2i", 0.1048, 0.0271, 0.5566], ["C", "2i", 0.1215, 0.1232, 0.7292], ["C", "2i", 0.1281, 0.4415, 0.3943], ["C", "2i", 0.2862, 0.6346, 0.1831], ["C", "2i", 0.3583, 0.7286, 0.9034], ["C", "2i", 0.3837, 0.8213, 0.2101], ["C", "2i", 0.4045, 0.5787, 0.3062], ["O", "2i", 0.0977, 0.0163, 0.7896], ["O", "2i", 0.1507, 0.2914, 0.7874], ["S", "2i", 0.2878, 0.8875, 0.0527], ["S", "2i", 0.2933, 0.3646, 0.2941], ["F", "2i", 0.1772, 0.8729, 0.5305], ["F", "2i", 0.2082, 0.1357, 0.5179]], "relaxed_in": "r²SCAN+rVV10", "starting_structure": "a measured one from the Crystallography Open Database"}, "ground_state": {"method": "r²SCAN+rVV10", "program": "our DFT code", "energy_above_hull_meV_per_atom": 183, "magnetic_order": "none"}, "notes_on_the_results": {"notes": ["What a shell has below the lowest energy that is counted, as in the 2s bands of N, O and F, is left out, so its count can be short. That limit may run through a band here, so the marks and centres of H 1s may depend on it.", "The remaining notes are on the crystal's structure and ground state.", "Its volume ends 6% smaller than in the measured structure from which it began. The calculation leaves out thermal and zero-point expansion."]}, "run_times": {"this_property": ["Our DFT code, r²SCAN+rVV10 single point with density of states (52 atoms, 48 k-points, 448-point k-mesh for the density of states): 2.1 min on 16 vCPUs (AMD EPYC)."]}}